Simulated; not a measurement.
{"formula": "PdPt8", "space_group": "I4/mmm", "property": "relaxed structure and formation energy", "method": {"name": "r²SCAN", "program": "dft", "known_error": "On alloys and other crystals with few anions or none in our tests, it missed measured formation enthalpies by 0.05 eV per atom and volumes by 1.5% on average. Its competing phases and elements may have used any of our builds. Put on one zero, their energies agreed within 0.13 meV per atom in nine of ten, but about one magnetic run in fifty ended in another state."}, "notes": ["A learned potential took the relaxation's first steps, and DFT finished it. No distortion of lower symmetry was looked for, except any that an order of spins or orbitals brings, so the crystal may be unstable against one.", "The values with spin–orbit coupling rest on a further run, with no atom moved and the spins started along c. All the others leave it out.", "The hull is built from a list of measured and predicted phases of these elements, in the same method. Most of those were relaxed by a learned potential and then loosely by DFT, which in a few left the potential's cell as it was.", "In our tests the cohesive energies of 22 transition metals missed by 0.4 eV per atom on average, and a compound carries its elements' errors in proportion.", "The states at the Fermi level are averaged over about 0.1 eV.", "A label such as Pt1 counts that element's sites, in the structure's order.", "The formation energy is relative to fcc Pd (ferromagnetic in r²SCAN, unlike the real metal; the moments lower that metal by about 10 meV per Pd atom) and fcc Pt.", "Our list of phases has no other structure of this formula, so none was compared."], "caution": "Some of these results are doubtful; see the notes after them.", "structure": {"cell": {"a": 8.349, "c": 3.941}, "sites": [["Pd", "2a", 0, 0, 0], ["Pt", "8h", 0.3335, 0.3335, 0], ["Pt", "8i", 0.3327, 0, 0]], "relaxed_in": "r²SCAN", "before_relaxation": {"source": "a calculated one from the Alexandria database", "space_group": "I4/mmm", "cell": {"a": 8.405, "c": 3.978}, "sites": [["Pd", "2a", 0, 0, 0], ["Pt", "8h", 0.3335, 0.3335, 0], ["Pt", "8i", 0.3327, 0, 0]]}}, "values": {"formation_energy_eV_per_atom": -0.008, "energy_above_hull_meV_per_atom": 5, "cohesive_energy_eV_per_atom": 5.51, "band_gap_eV": 0.0, "states_at_fermi_level_per_eV_per_atom": 1.52, "unenhanced_sommerfeld_coefficient_mJ_per_K2_per_mol_of_atoms": 3.58, "density_g_per_cm3": 20.16, "volume_Å3_per_atom": 15.26, "magnetic_order": "ferromagnetic", "kind_of_order_is_decided_in_this_method": false, "net_moment_μB_per_formula_unit": 2.91, "formation_energy_with_spin_orbit_eV_per_atom": -0.014, "band_gap_with_spin_orbit_eV": 0.0, "dimensions_of_bonding": 3, "is_polar": false, "nearest_neighbours_Å": {"Pd–Pt": 2.78, "Pt–Pt": 2.78}, "neighbours": {"Pd": "12 Pt at 2.78 Å [cuboctahedron]", "Pt1": "10 Pt (8 at 2.78 and 2 at 2.79 Å) and 2 Pd at 2.78 Å [cuboctahedron]", "Pt2": "1 Pd at 2.78 Å and 11 Pt (6 at 2.78 and 5 at 2.79 Å) [cuboctahedron]"}, "shortest_distances_of_other_pairs_Å": {"Pd–Pd": 3.94}, "lowest_mixture_of_other_formulas": [{"formula": "Pt", "share_of_atoms": 0.556}, {"formula": "PdPt3", "space_group": "Cmmm", "share_of_atoms": 0.444, "formation_energy_eV_per_atom": -0.03, "structure_is_from": "Alexandria"}], "energy_above_that_mixture_meV_per_atom": 5}, "notes_on_the_results": {"notes": ["The relaxed crystal is itself among the listed phases, one from Alexandria.", "The magnetic order is undecided, since the lowest states are too close to rank with confidence. DFT often gives a metal weak moments that the real one lacks, so this one's may not be real.", "Its states at the Fermi level have no value with spin–orbit coupling, since the ground state and the further runs with it and without it don't all have the same net moment, which may or may not be the coupling's doing.", "The moments vanish in a run with spin–orbit coupling, so the magnetic order that is given may exist only without it."]}, "run_times": {"relaxation_and_ground_state": ["The learned potential PET-MAD, first guess at the structure, which DFT may not use (9 atoms): 11 s on 4 vCPUs (AMD EPYC).", "r²SCAN single point, 18 runs: from 9 s (9 atoms, 320 k-points, light settings) to 64 s (9 atoms, 648 k-points, spin-polarised) on 4 vCPUs, summing to 7.5 min.", "r²SCAN single point, 6 runs (18 atoms, 160 k-points, spin-polarised, light settings): 9 to 20 s each on 16 vCPUs, summing to 86 s.", "r²SCAN relaxation (9 atoms, 320 k-points, 5 steps): 11 s on 4 vCPUs (Intel Xeon 6975P-C).", "r²SCAN relaxation (9 atoms, 648 k-points, spin-polarised, 4 steps): 29 s on 16 vCPUs (AMD EPYC).", "r²SCAN single point, 56 runs (9 atoms, 320 k-points, spin-polarised, light settings): 22 s to 4.8 min each on 4 vCPUs, summing to 1.7 h.", "r²SCAN single point, 33 runs (9 atoms, 320 k-points, spin-polarised, light settings): 14 to 76 s each on 16 vCPUs (AMD EPYC), summing to 23 min.", "r²SCAN single point with band energies (9 atoms, 648 k-points, bands at 159 k-points, spin-polarised): 28 s on 16 vCPUs (AMD EPYC).", "r²SCAN single point with density of states (9 atoms, 192 k-points, 1,536-point k-mesh for the density of states, spin-polarised): 24 s on 4 vCPUs (Intel Xeon 6975P-C).", "r²SCAN single point with density of states (9 atoms, 192 k-points, 1,536-point k-mesh for the density of states, spin-polarised): 15 s on 16 vCPUs (AMD EPYC).", "r²SCAN+SOC single point with density of states, 3 runs (9 atoms, 192 k-points, 1,536-point k-mesh for the density of states): 1.7 to 3.4 min each on 16 vCPUs (AMD EPYC), summing to 7.5 min.", "Together these used 16 vCPU-hours."]}}